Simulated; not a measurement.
{"formula": "CaPdZnSi2", "space_group": "I-4m2", "property": "optical response and colour of a metal", "method": {"name": "r²SCAN", "program": "dft", "known_error": "In our tests on 21 metals, its reflectance near 633 nm missed the measured one by 4 percentage points in the median, but by 19 to 28 in copper, TiN and AuAl₂, and in an earlier test by 38 in VN."}, "notes": ["The spectrum is that of independent particles, without local fields or spin–orbit coupling. The free electrons' damping isn't calculated, but taken as 0.1 eV. The transitions between bands are smeared by 0.1 eV, and their lifetimes, which would smooth peaks and dips, are left out.", "A reflectance is a flat surface's at normal incidence, and the colour is that of its mirror reflection in daylight. They and ε are means over polarisations. The film is free-standing and has that mean ε, and the sunlight is AM1.5G. The sphere is far smaller than the wavelength, and a value for a range is a mean over photon energy. The dip is the lowest clear local minimum from 390 to 750 nm, and its place is only rough.", "The lowest plasmon is taken as the first energy at which ε₁ rises through zero with an ε₂ under 2, or under 5 if that zero is sharp. The strongest peak of energy loss can lie far higher. Over 8 eV ε₁ often grazes zero, so the plasmon can be many eV wide, and another zero could have counted. Its energy hasn't been tested against measurement."], "structure": {"cell": {"a": 4.109, "c": 10.266}, "sites": [["Ca", "2a", 0, 0, 0], ["Pd", "2c", 0, 0.5, 0.25], ["Zn", "2d", 0, 0.5, 0.75], ["Si", "4e", 0, 0, 0.3859]], "relaxed_in": "r²SCAN", "starting_structure": "a calculated one from the Open Quantum Materials Database"}, "values": {"unscreened_plasma_energy_of_free_electrons_eV": 5.24, "least_unscreened_plasma_energy_over_polarisations_eV": 5.11, "polarisation_of_plasmon_and_onset": "none, as they are those of the mean ε", "lowest_plasmon_eV": 15.3, "interband_onset_eV": null, "reflectance_percent": {"450 nm": 42, "550 nm": 38, "633 nm": 38, "650 nm": 37}, "permittivity_at_633_nm": {"ε1": 3.0, "ε2": 10}, "dip_in_reflectance": {"wavelength_nm": 670, "reflectance_percent": 36}, "interband_ε2": {"0.5 eV": 19, "0.75 eV": 28, "1 eV": 25, "1.25 eV": 14, "1.5 eV": 9.5, "2 eV": 10, "3 eV": 15, "5 eV": 6.4}, "colour_CIELAB": {"L*": 68, "a*": 0, "b*": -5, "C*": 5}, "sunlight_absorbed_by_an_opaque_piece_percent": 47, "daylight_through_a_10_nm_film_percent": 38, "width_of_hyperbolic_range_eV": 0.0, "absorption_of_a_small_sphere_in_water_um2_per_um3": {"400 to 700 nm": 15, "700 to 1350 nm": 10}, "mean_interband_ε2_from_800_to_2500_nm": 20}, "ground_state": {"method": "r²SCAN", "program": "dft", "energy_above_hull_meV_per_atom": 0, "magnetic_order": "none"}, "notes_on_the_results": {"notes": ["The free electrons' plasma energy is 5.24 eV (5.1 across c and 5.5 along c). The mean ε₁ first rises through zero at 1.74 eV, but with an ε₂ of 8.6 that is too damped to count as a plasmon. The lowest zero that is sharp, or has little loss, is the plasmon at 15.30 eV.", "Up to 8 eV, the mean ε₂ of the transitions between bands has local peaks of 28 at 0.8 eV and 15 at 3.1 eV. It is already over 1 at 0.3 eV, the lowest energy that is looked at, so no onset is given. A clear window, in which it stays under 1 just above the plasmon, is looked for only where the plasmon lies under 5 eV.", "At 633 nm, depending on the polarisation, it reflects 35% across c and 43% along c, a contrast of 8 points.", "Between 0.5 and 5 eV, a small sphere of it in water absorbs with its most prominent peak at 1.68 eV, where its cross-section for each volume is 20 μm² per μm³ and ε is −2.0 + 7.5i for the polarisation that absorbs most. By 5 eV that cross-section has risen further, to 78. The sphere's plasmon needs ε₁ near −3.5 and a small ε₂.", "From 2.36 eV to 3.12 eV, ε₁ is negative for one polarisation and positive for another, and that is the widest of several such stretches. But to count as hyperbolic it has to be larger in size than ε₂ in both, and no such range is 0.05 eV wide. Within that stretch it comes nearest at 2.72 eV, where ε is 7.4 + 12i across c and −0.47 + 13i along c."]}, "run_times": {"this_property": ["r²SCAN single point with independent-particle optics (5 atoms, 864 k-points, 37 empty bands): 4.8 min on 4 vCPUs (AMD EPYC)."]}}